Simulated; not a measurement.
{"formula": "Zr3Pd2Zn9", "space_group": "Immm", "property": "relaxed structure and formation energy", "method": {"name": "r²SCAN", "program": "dft", "known_error": "On alloys and other crystals with few anions or none in our tests, it missed measured formation enthalpies by 0.05 eV per atom and volumes by 1.5% on average. Its competing phases and elements may have used any of our builds. Put on one zero, their energies agreed within 0.13 meV per atom in nine of ten, but about one magnetic run in fifty ended in another state."}, "notes": ["The hull is built from a list of measured and predicted phases of these elements, in the same method. Most of those were relaxed by a learned potential and then loosely by DFT, which in a few left the potential's cell as it was.", "In our tests the cohesive energies of 22 transition metals missed by 0.4 eV per atom on average, and a compound carries its elements' errors in proportion.", "The states at the Fermi level are averaged over about 0.1 eV.", "A label such as Zr1 counts that element's sites, in the structure's order.", "The formation energy is relative to ω-Zr (lower in r²SCAN than its usual form), fcc Pd (ferromagnetic in r²SCAN, unlike the real metal; the moments lower that metal by about 10 meV per Pd atom) and hcp Zn.", "Our list of phases has no other structure of this formula, so none was compared."], "structure": {"cell": {"a": 4.193, "b": 8.643, "c": 12.277}, "sites": [["Zr", "2a", 0, 0, 0], ["Zr", "4i", 0, 0, 0.2971], ["Pd", "4h", 0, 0.176, 0.5], ["Zn", "2d", 0.5, 0, 0.5], ["Zn", "8l", 0, 0.2794, 0.1363], ["Zn", "8l", 0, 0.3632, 0.3398]], "relaxed_in": "r²SCAN", "before_relaxation": {"source": "a calculated one from the Alexandria database", "space_group": "Immm", "cell": {"a": 4.257, "b": 9.288, "c": 11.68}, "sites": [["Zr", "2a", 0, 0, 0], ["Zr", "4i", 0, 0, 0.2896], ["Pd", "4h", 0, 0.1603, 0.5], ["Zn", "2d", 0.5, 0, 0.5], ["Zn", "8l", 0, 0.2766, 0.1416], ["Zn", "8l", 0, 0.3696, 0.3537]]}}, "values": {"formation_energy_eV_per_atom": -0.391, "energy_above_hull_meV_per_atom": 32, "cohesive_energy_eV_per_atom": 3.14, "band_gap_eV": 0.0, "states_at_fermi_level_per_eV_per_atom": 0.35, "unenhanced_sommerfeld_coefficient_mJ_per_K2_per_mol_of_atoms": 0.82, "density_g_per_cm3": 8.02, "volume_Å3_per_atom": 15.89, "magnetic_order": "none", "dimensions_of_bonding": 3, "is_polar": false, "nearest_neighbours_Å": {"Zn–Zn": 2.36, "Pd–Zn": 2.55, "Zr–Pd": 2.92, "Zr–Zn": 2.94}, "neighbours": {"Zr1": "12 Zn (4 at 2.94 and 8 at 3.11 Å), 4 Pd at 3.50 Å and 2 Zr at 3.65 Å", "Zr2": "2 Pd at 2.92 Å, 14 Zn at 2.94 to 3.26 Å and 1 Zr at 3.65 Å", "Pd": "8 Zn (2 at 2.55, 2 at 2.59 and 4 at 2.71 Å), 2 Zr at 2.92 Å and 1 Pd at 3.04 Å", "Zn1": "4 Zn at 2.54 Å, 4 Pd at 2.59 Å and 4 Zr at 3.26 Å", "Zn2": "4 Zn (2 at 2.45, 1 at 2.54 and 1 at 2.60 Å), 2 Pd at 2.71 Å and 4 Zr (1 at 2.94, 2 at 2.95 and 1 at 3.12 Å)", "Zn3": "4 Zn (1 at 2.36, 2 at 2.45 and 1 at 2.60 Å), 1 Pd at 2.55 Å and 5 Zr (2 at 2.94, 2 at 3.11 and 1 at 3.18 Å)"}, "lowest_mixture_of_other_formulas": [{"formula": "ZrZn2", "space_group": "Fd-3m", "share_of_atoms": 0.429, "formation_energy_eV_per_atom": -0.374, "structure_is_from": "the Materials Project"}, {"formula": "PdZn", "space_group": "P4/mmm", "share_of_atoms": 0.286, "formation_energy_eV_per_atom": -0.596, "structure_is_from": "the Materials Project"}, {"formula": "ZrZn3", "space_group": "P6_3/mmc", "share_of_atoms": 0.286, "formation_energy_eV_per_atom": -0.322, "structure_is_from": "the Materials Project"}], "energy_above_that_mixture_meV_per_atom": 32}, "notes_on_the_results": {"notes": ["DFT reaches this structure both by itself and after a learned potential has taken the relaxation's first steps. No distortion of lower symmetry was looked for, except any that an order of spins or orbitals brings, so the crystal may be unstable against one.", "No lower state came from starting with parallel or opposed spins."]}, "run_times": {"relaxation_and_ground_state": ["The learned potential PET-MAD, first guess at the structure, which DFT may not use (14 atoms): 13 s on 4 vCPUs (AMD EPYC).", "r²SCAN single point, 9 runs (14 atoms): from 12 s (160 k-points, light settings) to 26 s (135 k-points, spin-polarised, light settings) on 4 vCPUs (AMD EPYC), summing to 2.8 min.", "r²SCAN single point, 4 runs: from 9 s (14 atoms, 400 k-points) to 31 s (28 atoms, 80 k-points, spin-polarised, light settings) on 16 vCPUs, summing to 91 s.", "r²SCAN relaxation, 3 runs (14 atoms): from 9 s (81 k-points, 5 steps) to 25 s (160 k-points, 8 steps) on 16 vCPUs (AMD EPYC), summing to 49 s.", "r²SCAN single point with band energies (14 atoms, 288 k-points, bands at 193 k-points): 17 s on 16 vCPUs (AMD EPYC).", "Together these used 54 vCPU-minutes."]}}